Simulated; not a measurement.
{"formula": "BaBiO3", "space_group": "C2/m", "property": "infrared spectrum", "method": {"name": "r²SCAN, from the harmonic vibrations at Γ and the Born charges", "program": "dft", "known_error": "In our tests of r²SCAN on 200 measured infrared and Raman lines of 41 crystals, half of the frequencies were within 1.6% and nine in ten within 7%, soft ones worst, but no intensity was compared with a measurement."}, "notes": ["By symmetry, the optical modes are 7Ag + 5Bg, seen in Raman spectra alone; and 6Au + 9Bu, seen in infrared spectra alone.", "Only a few kinds of bond are examined in naming a mode's motion, so it may also stretch others.", "The lines are at their harmonic, transverse frequencies. Stability away from Γ wasn't calculated. Intensities are areas, averaged over directions and for a mole of the formula as it's written. A relative one has the largest as 100, and is null where symmetry forbids the line. Brackets give the direction of the field that is absorbed. Only the main shares of the kinetic energy are given.", "The values leave out spin–orbit coupling."], "caution": "Some of these results are doubtful; see the notes after them.", "values": {"infrared_active_lines": 15, "strongest_line_cm-1": null}, "structure": {"cell": {"a": 10.641, "b": 6.15, "c": 6.207, "beta": 125.33}, "sites": [["Ba", "4i", 0.2489, 0, 0.7425], ["Bi", "2a", 0, 0, 0], ["Bi", "2d", 0, 0.5, 0.5], ["O", "4i", 0.2606, 0, 0.1886], ["O", "8j", 0.0396, 0.2577, 0.3011]], "relaxed_in": "r²SCAN", "starting_structure": "a calculated one from the Open Quantum Materials Database"}, "ground_state": {"method": "r²SCAN", "program": "dft", "energy_above_hull_meV_per_atom": 0, "magnetic_order": "none"}, "notes_on_the_results": {"notes": ["In r²SCAN the gap is only 0.29 eV, under the 0.3 eV that we ask of an infrared spectrum. So the spectrum's numbers are only as calculated, and none but the number of lines counts as a value.", "The second strongest line, at 420 cm⁻¹, is 99% as strong as the strongest, so a small error could make them change places.", "The Born charges, as means over directions and each element's atoms, are 2.72 for Ba, 5.53 for Bi and −2.75 for O. A line's dipole needn't follow from the mean Born charges, since their principal values run from −4.55 to −1.80 for O.", "The remaining notes are on the crystal's structure and ground state.", "The crystal's relaxation began in space group P-1 with 10 atoms in the primitive cell, and ended within 0.03 Å of the higher symmetry of space group C2/m.", "In r²SCAN, a gap as narrow as this crystal's is often half the real one, or less."]}, "run_times": {"this_property": ["r²SCAN DFPT Γ-point phonons, permittivity and Born charges with their ground state (10 atoms, 5×5×5 k-mesh, 7×7×7 k-mesh for the density and further k-points of its own for the field's response): 2.5 min on 16 vCPUs (Intel Xeon)."]}}